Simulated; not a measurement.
{"material": "amorphous Al₆₈Si₃₂ oxide", "family": "amorphous high-κ oxides", "design": {"base": "Al", "second": "Si", "second_percent": 32, "third": null, "third_percent": 0, "fourth": null, "fourth_percent": 0, "nitrogen": 0}, "nominal_atomic_percent": {"Al": 25.56, "O": 62.41, "Si": 12.03}, "method": "One cell of this glass, which learned potentials quenched from the melt and DFT then relaxed. One cell's values scatter about the glass's. Springs kept the hot anions from pairing. So fast a quench leaves more disorder than a real glass has, and the composition may really crystallise or unmix. VASP then calculated the cells in r²SCAN+rVV10 at one k-point, without spin. A cell counts as relaxed if no force is over 0.15 eV/Å. A learned potential proposes how the ions follow a strain or a field, and directions in which it slides are pinned. That can leave one cell's modulus a fifth too high. The moduli are Voigt's averages, an upper bound. Neighbours are counted within 1.32 times the cation's usual distance to its three nearest anions, and their means are over the cations. The mean bond length averages each kind of bond's median. The formation energy is from the elements' crystals and molecules, whose runs had their own cutoff and k-meshes, with no correction. The electrons' responses are plain r²SCAN's. The spectrum is of independent electrons on a finer mesh, with the empty bands raised by HSE06's shift. Tauc's line is fitted where α is 30,000 to 200,000 per cm, and no gap is given where it ends well below the cells' lowest transitions. The index is at 633 nm, from ε∞ in a finite field, with that spectrum's dispersion.", "check_against_measurements": {"summary": "Against measurements on dense films and bulk glasses of oxides and oxynitrides, this method's mean error, and its root-mean-square error in a change, were: density 1% low and 5% (45 cases); Young's modulus 18% low and 21% (29 cases); index 1% high and 3% (34 cases); dielectric constant κ 3% low and 37% (76 cases); Tauc gap 13% low and 23% (31 cases, and 1 with no value). Over amorphous materials of all sorts, they were 1% high and 2% for 50 bond lengths, and 1% high and 13% for 53 coordination numbers. No formation energy or thermal conductivity was compared.", "properties": {"density": {"bar": "met", "least_change_taken_as_resolved": "12%"}, "Young's modulus": {"bar": "missed, with an error in a change of 21% (23% among films), against a bar of 11% and 64% for predicting no change", "least_change_taken_as_resolved": "26%"}, "refractive index": {"bar": "missed, with an error in a change of 4.1% among films, against a bar of 3.5% and 19% for predicting no change", "least_change_taken_as_resolved": "7%"}, "dielectric constant κ": {"bar": "missed, with an error in a change of 37% (45% among films), against a bar of 15% and 90% for predicting no change", "least_change_taken_as_resolved": "57%"}, "Tauc gap": {"bar": "missed, with an error in a change of 23%, against a bar of 9% and 39% for predicting no change", "least_change_taken_as_resolved": "26%"}, "mean bond length": {"bar": "missed, with an error in a change of 2.7% among films, against a bar of 2% and 22% for predicting no change", "least_change_taken_as_resolved": "4%"}, "mean coordination number": {"bar": "missed, with an error in a change of 13% (15% among films), against a bar of 10% and 69% for predicting no change", "least_change_taken_as_resolved": "17%"}}}, "atoms_in_the_cell": {"Al": 24, "O": 60, "Si": 12}, "density_g_per_cm3": 2.871, "youngs_modulus_gpa": 118.28, "mean_coordination": 4.25, "mean_bond_length_angstrom": 1.749, "formation_energy_ev_per_atom": -3.098, "static_dielectric_constant": 7.804, "refractive_index": 1.615, "tauc_gap_ev": 5.838, "bulk_modulus_gpa": 91.176, "shear_modulus_gpa": 46.067, "electronic_dielectric_constant": 2.574, "hse06_gap_between_levels_at_gamma_ev": 5.349, "failures": [], "structure_from_the_learned_potential": {"cubic_cell_side_angstrom": 10.409, "positions_angstrom": {"Al": [[4.123, 0.88, 3.324], [5.838, 0.78, 5.84], [4.347, 7.198, 9.109], [9.269, 1.328, 5.911], [8.085, 8.266, 10.119], [8.264, 6.286, 6.204], [2.459, 4.694, 9.987], [9.599, 8.763, 7.596], [10.113, 5.921, 9.098], [7.172, 2.091, 3.872], [0.658, 3.069, 8.21], [8.405, 3.883, 7.301], [8.022, 5.831, 1.122], [2.27, 1.423, 9.759], [7.288, 4.851, 4.198], [9.97, 10.399, 0.093], [4.9, 6.589, 5.746], [1.204, 6.778, 1.515], [4.982, 1.661, 0.115], [9.225, 10.301, 3.154], [9.955, 2.884, 3.278], [2.907, 9.295, 10.296], [1.383, 0.445, 6.746], [2.017, 7.716, 7.464]], "O": [[2.929, 0.17, 2.226], [4.753, 2.093, 1.867], [9.404, 9.22, 9.254], [10.055, 10.296, 6.723], [3.742, 0.484, 10.04], [7.94, 6.054, 2.943], [6.091, 9.668, 6.609], [9.034, 5.511, 7.707], [8.1, 4.149, 0.668], [2.263, 6.217, 2.727], [1.125, 5.892, 10.38], [8.012, 4.511, 5.752], [5.066, 1.931, 6.867], [3.454, 2.614, 3.823], [8.334, 3.408, 3.57], [8.071, 7.969, 7.045], [5.995, 3.625, 3.686], [7.819, 0.904, 2.586], [0.36, 7.416, 7.887], [2.134, 3.021, 10.335], [1.331, 10.372, 10.115], [1.751, 8.957, 3.889], [0.944, 3.563, 3.966], [6.977, 3.388, 8.083], [2.468, 3.823, 5.96], [9.473, 6.697, 4.991], [10.024, 3.939, 9.39], [6.544, 0.971, 0.211], [5.72, 1.075, 4.063], [6.614, 6.363, 5.299], [1.947, 8.424, 1.235], [9.335, 1.601, 10.147], [6.822, 7.207, 0.841], [1.857, 4.454, 8.219], [4.155, 4.672, 2.065], [1.627, 1.579, 8.086], [4.017, 7.965, 5.134], [5.947, 9.466, 1.977], [4.188, 5.475, 4.518], [8.372, 9.568, 0.948], [5.38, 7.281, 7.556], [10.089, 7.054, 2.266], [1.614, 1.455, 5.397], [10.257, 3.02, 1.605], [4.783, 7.173, 2.581], [9.76, 1.243, 4.184], [2.09, 9.216, 6.452], [3.725, 0.077, 4.845], [3.827, 5.686, 9.679], [8.932, 6.681, 10.203], [2.931, 8.285, 8.815], [4.604, 4.474, 7.29], [4.495, 8.248, 0.192], [6.747, 8.752, 9.107], [2.954, 6.365, 6.851], [7.561, 1.474, 5.588], [0.201, 10.2, 2.029], [4.747, 2.875, 9.343], [8.667, 8.764, 3.664], [9.754, 2.688, 7.018]], "Si": [[4.612, 3.383, 2.87], [5.41, 3.118, 7.893], [2.97, 9.107, 4.998], [2.083, 2.85, 4.775], [6.543, 8.494, 7.549], [5.511, 7.989, 1.434], [9.098, 7.209, 3.53], [3.027, 4.767, 7.084], [9.34, 3.134, 0.31], [3.786, 5.97, 3.05], [7.082, 0.074, 1.377], [1.688, 9.586, 2.391]]}}, "structure_relaxed_by_dft": {"cubic_cell_side_angstrom": 10.4, "positions_angstrom": {"Al": [[4.12, 0.881, 3.318], [5.823, 0.774, 5.821], [4.347, 7.183, 9.1], [9.259, 1.33, 5.907], [8.079, 8.258, 10.114], [8.254, 6.281, 6.201], [2.45, 4.685, 9.983], [9.593, 8.757, 7.587], [10.106, 5.925, 9.085], [7.169, 2.094, 3.871], [0.658, 3.07, 8.198], [8.403, 3.886, 7.302], [8.017, 5.832, 1.118], [2.265, 1.416, 9.757], [7.287, 4.847, 4.193], [9.963, 10.387, 0.093], [4.901, 6.586, 5.737], [1.2, 6.775, 1.51], [4.978, 1.655, 0.111], [9.218, 10.294, 3.153], [9.954, 2.885, 3.276], [2.906, 9.278, 10.284], [1.383, 0.447, 6.743], [2.017, 7.705, 7.453]], "O": [[2.926, 0.172, 2.229], [4.745, 2.091, 1.857], [9.396, 9.211, 9.245], [10.044, 10.291, 6.721], [3.742, 0.475, 10.032], [7.935, 6.048, 2.939], [6.071, 9.658, 6.6], [9.022, 5.516, 7.701], [8.085, 4.148, 0.662], [2.252, 6.21, 2.726], [1.119, 5.888, 10.369], [7.996, 4.504, 5.754], [5.057, 1.931, 6.845], [3.449, 2.608, 3.814], [8.335, 3.406, 3.574], [8.064, 7.965, 7.04], [5.995, 3.63, 3.675], [7.817, 0.908, 2.587], [0.359, 7.411, 7.883], [2.136, 3.012, 10.339], [1.33, 10.353, 10.107], [1.74, 8.96, 3.894], [0.947, 3.569, 3.971], [6.979, 3.373, 8.079], [2.487, 3.797, 5.971], [9.47, 6.692, 4.99], [10.014, 3.941, 9.375], [6.542, 0.973, 0.206], [5.717, 1.083, 4.05], [6.611, 6.363, 5.285], [1.947, 8.414, 1.236], [9.331, 1.599, 10.143], [6.82, 7.205, 0.85], [1.852, 4.453, 8.215], [4.154, 4.675, 2.062], [1.622, 1.578, 8.084], [4.002, 7.95, 5.125], [5.938, 9.464, 1.976], [4.177, 5.465, 4.524], [8.367, 9.559, 0.95], [5.377, 7.268, 7.548], [10.079, 7.065, 2.261], [1.62, 1.442, 5.387], [10.255, 3.039, 1.604], [4.774, 7.171, 2.592], [9.755, 1.244, 4.181], [2.091, 9.213, 6.454], [3.74, 0.078, 4.849], [3.822, 5.67, 9.667], [8.925, 6.678, 10.193], [2.929, 8.267, 8.806], [4.616, 4.475, 7.283], [4.484, 8.231, 0.196], [6.737, 8.741, 9.105], [2.956, 6.358, 6.841], [7.552, 1.462, 5.584], [0.194, 10.193, 2.022], [4.74, 2.864, 9.327], [8.651, 8.763, 3.667], [9.75, 2.692, 7.006]], "Si": [[4.608, 3.381, 2.864], [5.41, 3.113, 7.881], [2.966, 9.105, 5.0], [2.088, 2.846, 4.776], [6.535, 8.488, 7.542], [5.503, 7.983, 1.44], [9.085, 7.206, 3.528], [3.033, 4.762, 7.085], [9.332, 3.137, 0.305], [3.775, 5.966, 3.055], [7.079, 0.078, 1.377], [1.682, 9.579, 2.389]]}}, "run_times": ["melt and quench on the learned potential PET-MAD-S 1.6, 3 runs (101 atoms): 3,037 to 3,543 s each on 4 vCPUs (Intel Xeon).", "r²SCAN+rVV10 relaxation in VASP, 6 runs (96 to 101 atoms): 152 to 257 s each on 16 vCPUs (AMD EPYC, Intel Xeon).", "r²SCAN response to a field in VASP, 4 runs (96 to 101 atoms): 457 to 844 s each on 16 vCPUs (AMD EPYC, Intel Xeon).", "r²SCAN+rVV10 force constants in VASP, 4 runs (96 to 101 atoms): 263 to 536 s each on 16 vCPUs (AMD EPYC).", "r²SCAN+rVV10 elastic constants in VASP, 6 runs (96 to 101 atoms): 475 to 1,130 s each on 16 vCPUs (AMD EPYC).", "HSE06 levels in VASP, 4 runs (96 to 101 atoms): 110 to 150 s each on 16 vCPUs (AMD EPYC).", "r²SCAN optical spectrum in VASP, 4 runs (96 to 101 atoms): 323 to 640 s each on 16 vCPUs (AMD EPYC, Intel Xeon).", "r²SCAN response to a field in VASP (again, by damped steps, as the Born charges had missed their sum rule) (101 atoms): 939 s on 16 vCPUs (Intel Xeon).", "melt and quench on the learned potential PET-MAD-S 1.6 (with VASP's single points, to correct its pressure), 3 runs (96 to 101 atoms): 6,021 to 6,425 s each on 4 vCPUs (AMD EPYC)."]}